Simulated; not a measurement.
{"formula": "ThOTe", "space_group": "P4/nmm", "property": "relaxed structure and formation energy", "method": {"name": "r²SCAN", "program": "our DFT code", "known_error": "On layered and molecular crystals in our tests, it missed measured formation enthalpies by 0.09 eV per atom on average, and without dispersion forces made volumes 4% too large. Its competing phases and elements may have used one too. Put on one zero, their energies agreed within 0.13 meV per atom in nine of ten, but about one magnetic run in fifty ended in another state."}, "notes": ["The values with spin–orbit coupling rest on a further run, with no atom moved. All the others leave it out. In our tests on ThN and ThTe, the coupling raised the formation energy by 0.01 eV per atom in our DFT code, but by 0.06 and 0.03 in VASP.", "The hull is built from a list of measured and predicted phases of these elements, in the same method. Most of those were relaxed by a learned potential and then loosely by DFT, which in a few left the potential's cell as it was.", "In our tests the cohesive energies of Th to Cm missed by up to 1 eV per atom.", "The formation energy is relative to fcc Th, O₂ molecules and trigonal Te.", "Thorium has no stable isotope, so this crystal is radioactive.", "With spin–orbit coupling a gap in r²SCAN is usually too narrow, so it needn't be nearer the real one than the gap without."], "caution": "Some of these results are doubtful; see the notes after them.", "structure": {"origin_choice": 2, "cell": {"a": 4.041, "c": 8.969}, "sites": [["Th", "2c", 0.25, 0.25, 0.1466], ["O", "2a", 0.75, 0.25, 0], ["Te", "2c", 0.25, 0.25, 0.6724]], "relaxed_in": "r²SCAN", "before_relaxation": {"source": "a measured one from the Crystallography Open Database", "space_group": "P4/nmm", "origin_choice": 2, "cell": {"a": 4.128, "c": 7.558}, "sites": [["Th", "2c", 0.25, 0.25, 0.1708], ["O", "2a", 0.75, 0.25, 0], ["Te", "2c", 0.25, 0.25, 0.6348]]}}, "values": {"formation_energy_eV_per_atom": -2.898, "energy_above_hull_meV_per_atom": 0, "cohesive_energy_eV_per_atom": 6.58, "band_gap_eV": 1.1, "gap_is_direct": true, "least_direct_gap_eV": 1.1, "density_g_per_cm3": 8.52, "volume_Å3_per_atom": 24.4, "magnetic_order": "none", "formation_energy_with_spin_orbit_eV_per_atom": -2.896, "band_gap_with_spin_orbit_eV": 0.79, "least_direct_gap_with_spin_orbit_eV": 0.79, "dimensions_of_bonding": 2, "is_polar": false, "nearest_neighbours_Å": {"Th–O": 2.41, "Th–Te": 3.29}, "neighbours": {"Th": "4 O at 2.41 Å and 4 Te at 3.29 Å [ThO₄Te₄ square antiprism; 1 more Te at 4.25 Å]", "O": "4 Th at 2.41 Å", "Te": "4 Th at 3.29 Å"}, "shortest_distances_of_other_pairs_Å": {"Th–Th": 3.88}, "lowest_mixture_of_other_formulas": [{"formula": "ThO2", "space_group": "Fm-3m", "share_of_atoms": 0.5, "formation_energy_eV_per_atom": -4.194, "structure_is_from": "the Materials Project"}, {"formula": "ThTe2", "space_group": "Pnma", "share_of_atoms": 0.5, "formation_energy_eV_per_atom": -1.418, "structure_is_by_analogy": true}], "energy_above_that_mixture_meV_per_atom": -92}, "measured": ["Measured at an unlisted temperature: a = 4.128 Å and c = 7.558 Å (Beck and Dausch, Zeitschrift für anorganische und allgemeine Chemie 571, 162, 1989; COD 1539644). The relaxed volume is 13.7% larger. In the measured cell, the relaxed fractional coordinates put every atom within 0.29 Å of its measured place.", "The measured optical gap is 1.45 eV, at an unstated temperature, by optical absorption, on a single crystal, taken here to be of the form with space group P4/nmm (Koscielski et al., Inorganic Chemistry, 2012).", "Measured: density 9.72 g/cm³ (PbFCl type, X-ray density, X-ray diffraction).", "Measured: volume 21.47 Å³/atom (diffraction).", "Measured: volume 21.27 Å³/atom (100 K, diffraction)."], "notes_on_the_results": {"notes": ["DFT reaches this structure both by itself and after a learned potential has taken the relaxation's first steps. No distortion of lower symmetry was looked for, except any that an order of spins or orbitals brings, so the crystal may be unstable against one.", "The crystal's relaxation moved far from the starting structure.", "Its volume ends 14% larger and its cell's c ends 19% longer than in the measured structure from which it began, which is beyond the usual error.", "Through its 4 O and 4 Te, Th shares faces with 4 Th, edges with 4 Th, and corners with 4 Th.", "The strongest bonds, judged by their lengths, form layers, and the shortest contact between those is Te–Te at 4.21 Å.", "Another structure of this formula, a measured one (COD 1539644) in space group P4/nmm too, with much the same sites but 9% smaller in volume, lies 8 meV per atom above the crystal.", "The relaxed crystal is itself among the listed phases, one from our own calculations.", "No moments survive from a start with parallel spins.", "The band gap is direct, at Γ.", "At its size, the gap in r²SCAN is typically 20 to 40% too narrow, by our tests, and can be under half the real one."]}, "run_times": {"relaxation_and_ground_state": ["Our DFT code, r²SCAN single point, 3 runs (6 atoms): from 4 s (75 k-points) to 6 s (64 k-points, spin-polarised) on 4 vCPUs (AMD EPYC), summing to 16 s.", "Our DFT code, r²SCAN relaxation, 5 runs (6 atoms): from 8 s (128 k-points, 2 steps) to 15 s (294 k-points, 3 steps) on 4 vCPUs, summing to 57 s.", "Our DFT code, r²SCAN single point with band energies, 2 runs (6 atoms, 64 k-points): 4 s (bands at 3 k-points) and 8 s (bands at 63 k-points) on 4 vCPUs (AMD EPYC 9R45).", "Our DFT code, r²SCAN+SOC single point with band energies, 2 runs (6 atoms, 75 k-points): 8 s (bands at 10 k-points) and 12 s (with a search for the band edges over many further k-points) on 4 vCPUs.", "Together these used 7.0 vCPU-minutes."]}}